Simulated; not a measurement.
{"formula": "Rb2TlVI6", "space_group": "R-3", "property": "electric field gradients and quadrupole couplings", "method": {"name": "r²SCAN+U+rVV10 (U = 1 eV on V)", "program": "dft", "known_error": "In our tests on 74 crystals, none a known magnet or with a U, 83 quadrupole couplings lay typically 10% from the measured ones, but small ones can be far off, and in four salts with nearly degenerate d orbitals Fe's Mössbauer splittings were mostly 1.6 to 3 times too large."}, "notes": ["The gradients are for atoms at rest. Vzz is the tensor's principal value of largest size. A coupling is the size of eQVzz/h, for the isotope's tabulated quadrupole moment Q (Stone, IAEA, INDC(NDS)-0833, 2021).", "Spin–orbit coupling is left out, which can move the gradients at and beside Tl and I. In our tests it moved some heavy elements' by next to nothing, and Bi's in Bi₂Se₃ by over half.", "We haven't compared a gradient at Tl with measurement, so the known error doesn't cover it.", "The gradients are those of the magnetic state, whose order, uneven filling of the orbitals or slight distortion can give a site a gradient or an asymmetry that the structure's symmetry forbids. Where it makes a site's atoms differ, the largest is given. An NQR line leaves out the hyperfine field of that order, which would split it.", "The remaining notes are on the crystal's structure and ground state.", "In our tests on five chlorides and bromides, the gap in r²SCAN with a U was up to 1.5 eV too narrow.", "r²SCAN+U+rVV10 can choose the wrong magnetic order, or give one to a crystal that really has none."], "caution": "The crystal's structure or ground state is in some doubt; see the notes after the results.", "values": {"sites": {"Rb": {"Vzz_1e21_V_per_m2": 1.94, "asymmetry": 0.0, "isotope": "87Rb", "quadrupole_coupling_size_MHz": 6.25, "highest_NQR_line_MHz": 3.12}, "Tl": {"Vzz_1e21_V_per_m2": 4.95, "asymmetry": 0.0}, "V": {"Vzz_1e21_V_per_m2": 6.96, "asymmetry": 0.01, "isotope": "51V", "quadrupole_coupling_size_MHz": 8.75, "highest_NQR_line_MHz": 1.88}, "I": {"Vzz_1e21_V_per_m2": 33.0, "asymmetry": 0.18, "Vzz_axis": "towards a neighbouring V", "isotope": "127I", "quadrupole_coupling_size_MHz": 549, "highest_NQR_line_MHz": 163}}}, "structure": {"cell": {"a": 8.728, "c": 19.091}, "sites": [["Rb", "6c", 0, 0, 0.2515], ["Tl", "3a", 0, 0, 0], ["V", "3b", 0, 0, 0.5], ["I", "18f", 0.0448, 0.4391, 0.2494]], "relaxed_in": "r²SCAN+U+rVV10 (U = 1 eV on V)", "starting_structure": "a calculated one from the Alexandria database"}, "ground_state": {"method": "r²SCAN+U+rVV10", "program": "dft", "energy_above_hull_meV_per_atom": 43, "magnetic_order": "antiferromagnetic", "kind_of_order_is_decided_in_this_method": false}, "notes_on_the_results": {"notes": ["By Löwdin's projections, I's p orbital along the axis of Vzz holds 1.65 electrons, and the two across it 1.91 each on average. These counts move charge from anions to cations, so they compare only between sites with like neighbours, and to about 0.03 electron. In our tests such counts followed large changes of a gradient, but not always those of about 10%.", "The remaining notes are on the crystal's structure and ground state.", "The magnetic order is undecided, since the lowest states are too close to rank with confidence. The spins lie 8.1 Å or more apart and hardly couple, so they would be paramagnetic at all but the lowest temperatures.", "The electrons with a U may settle in several states, and this is the lowest that a search found in this cell."]}, "run_times": {"this_property": ["r²SCAN+U+rVV10 single point with electric field gradients (20 atoms, 64 k-points, spin-polarised): 3.6 min on 16 vCPUs (Intel Xeon).", "r²SCAN+U+rVV10 single point (20 atoms, 64 k-points, spin-polarised): 5.2 min on 16 vCPUs (Intel Xeon).", "Together these used 2.4 vCPU-hours."]}}